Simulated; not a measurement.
{"property": "XPS core-level shifts at a defect", "host": "hafnon, HfSiO₄", "formula": "HfSiO4", "space_group": "I4_1/amd", "defect": "Si on a site of Hf next to an interstitial H", "symbol": "Si_Hf–H_i(-1)", "charge": -1, "series": ["Core-level shifts of the host's atoms around an interstitial guest next to Si on a site of Hf in hafnon, HfSiO₄"], "method": "Every value is calculated by DFT, and not measured, in the plane-wave PAW program VASP 6.6.1. The cell has 180 sites, on a lattice from r²SCAN in our DFT code, with one mean-value k-point, a cutoff of 410 eV and the PAW files H, Hf_sv_GW, O and Si_GW. The start is the lowest state of this charge in an earlier search of many sites, shapes and spins, in r²SCAN and HSE06. Its relaxation is in the meta-GGA r²SCAN, as a closed shell. That state's bonds, charges and core levels are used to choose at most three atoms, within 5.5 Å of the defect. On that structure, r²SCAN, the screened hybrid HSE06 and the GGA PBEsol give each one's binding energy as the difference of two total energies (ΔSCF), without and with a whole core hole. Its electron leaves the cell, the valence electrons relax, and the atoms and the other core electrons are held. The hole has no spin, and there is no spin–orbit coupling. Such an energy holds a constant of the PAW file, so only its shift is given, from a reference in the same supercell. Our own code aligns each cell with the perfect one by its far atoms' core levels, and takes out the potential of a charged defect's images, as Kumagai and Oba's point charges (Phys. Rev. B 89, 195205) in the crystal's calculated static permittivity. Bader charges are from critic2, with the smooth valence density summed in the whole density's basins, so they can differ from all-electron ones. The warm-ups start from neutral atoms' density, which in a charged cell draws a harmless warning from VASP's mixer (BRMIX).", "definitions": "A positive shift is to a higher binding energy. It's that between two peaks of one sample, with one Fermi level, in the limit of few defects. A defect that moves the Fermi level also moves all the peaks together, which isn't counted. A charged defect's own potential is counted, with no screening by free carriers or by a nearby defect of the other sign. The initial-state part is from the Kohn–Sham core level in the ground state, and the screening part is the rest, which is negative where the electrons screen the hole better than at the reference. The final state is the one that an SCF with a closed shell reached, and there are no satellites, widths or intensities. Few atoms lie beside a dilute defect, so a shift doesn't show that its peak could be seen. A small v is a vacancy.", "lab_check": "This method missed its lab check, whose mark was a mean miss of 25%. On 36 shifts of a host's atom with one or two known bonds changed, r²SCAN's mean miss was 0.63 eV, or 56% of the measured shifts' mean size (59% in HSE06 and 52% in PBEsol). Of the 34 that were measured at 0.3 eV or more, it gave 33 the right sign and 1 almost no shift, but it gave the smaller shift of Si–H in silicon the wrong sign. All are lines of O, C, Si, Ge or As, so no metal's line was checked, and none was measured at a lone defect in a bulk crystal. They are of the same bond at a surface, at an interface or in a film, where its strain, screening and charge differ. Our shift was too large in 13 of the 14 where our defect was charged (mostly O–H), and too small in 15 of the 22 where it was neutral. On 6 shifts between two forms of a guest, mostly in heavily doped or implanted samples, r²SCAN's mean miss was 2.55 eV (89%), with every sign right. Most of that miss is from two shifts in SiO₂ between forms of opposite charge, which it made about 2.5 times too large.", "known_error": "In our tests in r²SCAN, a cell about twice as large moved 35 shifts at 16 charged defects by a mean 0.02 eV (1.5% of their mean size) and at most 0.08, and 12 shifts at 6 neutral ones by a mean 0.04 eV (6%) and at most 0.15, at a deep defect in silicon. A cutoff of 600 eV with harder PAW files for the light elements moved 20 shifts by a mean 0.01 eV (0.7%). Like atoms' core levels in the perfect cells differ by up to 0.04 eV, and mostly by under 0.01, so a shift of under 0.1 eV means little. Searching 61 defects again, with three times the random moves, found a lower state at 7 of their 183 stable charges (4%).", "notes": ["H has no core level.", "In our tests on a few gas molecules, the frozen core of this PAW file for Si made Si 2p shifts about 10% larger than all-electron ΔSCF's in PySCF with bonds to F or Cl, and about 20% with bonds to O."], "lines": [{"line": "Si 2p", "atom": "Si2", "which": "part of the defect itself, on no site of Si's own or sharing one", "neighbours_in_r²SCAN": "1 H at 1.40 Å and 3 O at 1.67 to 1.72 Å", "Bader_charge_in_r²SCAN_e": 2.98, "against": "the line of Si in the perfect crystal", "shift_eV": {"r²SCAN": -0.01, "HSE06": 0.03, "PBEsol": -0.02}, "agreement_between_methods": "The three methods agree that it's within 0.1 eV of zero. They span 0.05 eV.", "parts_in_r²SCAN_eV": {"initial_state": -0.02, "screening": 0.01}, "alignment_and_images_included_in_r²SCAN_eV": -0.31, "reference_sites_in_r²SCAN": [{"neighbours": "4 O at 1.62 Å", "Bader_charge_e": 3.19}]}, {"line": "O 1s", "atom": "O3", "which": "the O whose bonds the defect changes most, or one of several such, which is on or near a site of its own, 1.7 Å from the nearest part of the defect", "neighbours_in_r²SCAN": "2 Si at 1.66 to 1.67 Å and 1 Hf at 2.30 Å", "Bader_charge_in_r²SCAN_e": -1.6, "against": "the line of O in the perfect crystal", "shift_eV": {"r²SCAN": 1.23, "HSE06": 1.22, "PBEsol": 1.15}, "agreement_between_methods": "The three methods agree on the sign. They span 0.08 eV, or 7% of their mean size.", "parts_in_r²SCAN_eV": {"initial_state": 0.93, "screening": 0.3}, "alignment_and_images_included_in_r²SCAN_eV": -0.3, "reference_sites_in_r²SCAN": [{"neighbours": "1 Si at 1.62 Å and 2 Hf at 2.12 to 2.26 Å", "Bader_charge_e": -1.48}]}, {"line": "O 1s", "atom": "O6", "which": "of the O at and around the defect, the one with the largest initial-state shift, which is on or near a site of its own, 1.8 Å from the nearest part of the defect", "neighbours_in_r²SCAN": "1 Si at 1.58 Å and 1 Hf at 2.06 Å", "Bader_charge_in_r²SCAN_e": -1.46, "against": "the line of O in the perfect crystal", "shift_eV": {"r²SCAN": -1.64, "HSE06": -1.66, "PBEsol": -1.55}, "agreement_between_methods": "The three methods agree on the sign. They span 0.11 eV, or 7% of their mean size.", "parts_in_r²SCAN_eV": {"initial_state": -1.66, "screening": 0.02}, "alignment_and_images_included_in_r²SCAN_eV": -0.3, "reference_sites_in_r²SCAN": [{"neighbours": "1 Si at 1.62 Å and 2 Hf at 2.12 to 2.26 Å", "Bader_charge_e": -1.48}]}], "structure_in_r²SCAN": {"shape": "One H lies between the sites, with 1 Si at 1.40 Å. One Si lies 0.80 Å from an 8-fold site of Hf, with 1 H at 1.40 Å and 3 O at 1.67 to 1.72 Å. Those two atoms are 1.40 Å apart.", "largest_force_eV_per_Å": 0.03, "triplet_above_the_closed_shell_at_this_structure_and_k_point_eV": 5.42, "nearest_and_most_shifted_atoms": {"columns": "atom, x, y and z (Å from the defect's middle), Bader charge (e), and initial-state shift (eV; Hf 4f, O 1s and Si 2p) from its own site in the perfect crystal, or for one of the defect's own atoms from its reference", "rows": ["H1 -0.537 0.375 0.242 -0.53 –", "Si2 0.537 -0.375 -0.242 +2.98 -0.02", "O3 2.051 -0.076 0.392 -1.60 +0.93", "O4 0.155 -1.994 -0.402 -1.61 +0.78", "O5 1.111 -0.035 -1.831 -1.60 +0.82", "O6 -2.343 0.060 0.403 -1.46 -1.66", "O7 0.036 2.311 -0.338 -1.47 -1.56", "O8 -0.027 1.432 2.184 -1.47 -1.35", "O9 0.043 -1.208 2.044 -1.49 -0.86", "O10 -1.410 0.024 -2.062 -1.48 -1.02", "Si11 -0.050 0.079 3.011 +3.19 -0.76", "Si12 -0.124 0.068 -2.966 +3.19 -0.17", "Hf13 3.338 0.083 -1.511 +2.72 +0.13", "Si14 -0.018 -3.238 -1.479 +3.19 +0.17", "Si15 -3.444 0.087 1.536 +3.18 -0.85", "Hf16 -0.049 3.302 1.490 +2.73 -0.79", "Si17 -0.043 3.441 -1.448 +3.18 -0.85"]}, "primitive_cell_Å": ["3.2906 3.2906 2.9854", "-3.2906 -3.2906 2.9854", "3.2906 -3.2906 -2.9854"], "supercell_matrix": [[3, 1, 1], [-1, 0, 2], [-2, -3, -2]], "nearest_image_Å": 13.7}, "run_times": ["r²SCAN relaxation in VASP, with core levels and a triplet's single point (181 atoms): 1,744 s on 16 vCPUs (AMD EPYC).", "r²SCAN relaxation of the perfect cell in VASP, with core levels (180 atoms): 632 s on 16 vCPUs (AMD EPYC).", "r²SCAN single point in VASP, and its Bader charges in critic2, 2 runs (180 to 181 atoms): 345 to 389 s each on 16 vCPUs (AMD EPYC, Intel Xeon).", "r²SCAN single points without a core hole and with each, in VASP, from a semilocal warm-up, 3 runs (180 to 181 atoms): 957 to 1,965 s each on 16 vCPUs (AMD EPYC).", "HSE06 single point without a core hole, in VASP, from a semilocal warm-up, 2 runs (180 to 181 atoms): 2,385 to 2,858 s each on 16 vCPUs (AMD EPYC).", "HSE06 single point with a core hole, in VASP, from a semilocal warm-up, 5 runs (180 to 181 atoms): 1,788 to 2,689 s each on 16 vCPUs (AMD EPYC, Intel Xeon).", "PBEsol single points without a core hole and with each, in VASP, from a semilocal warm-up, 3 runs (180 to 181 atoms): 499 to 589 s each on 16 vCPUs (AMD EPYC).", "PBEsol single point without a core hole, in VASP, from a semilocal warm-up (180 atoms): 259 s on 16 vCPUs (AMD EPYC)."]}